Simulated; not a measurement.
{"film": "amorphous In–Ga oxide (In:Ga = 1:1)", "defect": "one added H", "method": "Plane-wave PAW DFT in VASP 6.6.1, with the potentials In_d, Ga_d_GW, Zn, O and H, at 450 eV, in a periodic amorphous cell of about 72 metal atoms, made self-consistent at the one k-point (¼, ¼, ¼). Each run begins with a rough one in PBEsol, which in a charged cell gives a BRMIX warning, as it starts from neutral atoms. Every run is a single point at a structure that r²SCAN relaxed in our DFT code, in a cell that a learned potential had quenched. A defect's structure is a minimum from a search about one site. It needn't be the lowest there, nor its charge the stable one. The cell has one defect for about 100 O, and a uniform background cancels any charge. Its O are matched to the perfect film's by the least movement, which also names any vacant site, and a distance from the defect is from the nearest of that site and its H. r²SCAN and LAK are meta-GGAs, and HSE06 is a screened hybrid. A shift is a core electron's binding energy, as XPS sees it, less its element's mean in the perfect cell. An initial-state shift has no hole, and is that of the depth of r²SCAN's 1s level, for the metals too. A shift with the hole comes from the cost in total energy of taking an electron from one atom's O 1s, In 3d, Ga 2p or Zn 2p shell and out of the cell, while the valence electrons relax, without spin, and the atoms and the other core electrons are held. That cost less the 1s level's depth is set against its mean over eight O, or two atoms of that metal, drawn at random from the perfect cell, and the difference is added to the initial-state shift. A defect's cell is aligned with the perfect one on the levels of the half of the atoms that lie furthest from the defect. The atoms described are any hydroxyl's O, the nearest metal to any H on metal and, where electrons are trapped, the nearby metal or pair of metals whose spheres gain most s electrons in r²SCAN. Beside an H, those must also match the metals that hold the electrons in our DFT code. If that leaves no O or no metal, the most changed one is added, which is that within 4 Å whose 1s level the defect moves most, up or down. In, Ga and Zn count as bonded to O within 2.65, 2.35 and 2.5 Å, and to H within 2.45, 2.2 and 2.25, and H to O within 1.3.", "film's_making": "The film is modelled by 8 cubic, periodic and stoichiometric cells of 180 atoms, with no surface and no hydrogen of their own. A learned potential cooled each from a melt, at 10 K/ps from 1,900 to 700 K, at no pressure. r²SCAN relaxed the cells to zero pressure, though a cube keeps a shear stress of about 1 GPa, and aged them: it put a vacancy (neutral, and +2) or a proton at each O, or a hydride beside each metal atom, relaxed, undid that and relaxed again, and kept any form that was over 0.04 eV lower with no O–O or metal–metal bond. A wider search can still find lower ones. A sputtered or ALD film isn't made so, and its structure may differ.", "known_errors": "An initial-state shift can have the wrong sign beside a defect: in our first 450 or so defects, r²SCAN's hole added 0.4 to 1.0 eV at a hydroxyl, and took 0.3 to 1.0 eV from a metal with trapped electrons, 0.2 ± 0.1 from a hydride's metal and 0.1 ± 0.2 from an O beside a vacancy. Beside a charged defect that was alone, with no free carriers, the shifts would be roughly 0.2 eV higher for each positive charge and lower for each negative one, which can be 100% of them, and that isn't added. The few drawn atoms leave the zero of the shifts with a hole unsure by about 0.04 eV, or 8% of a shift of 0.5 eV. In five defects' cells, a cutoff of 600 eV or four k-points moved r²SCAN's shifts by at most 0.01 eV, or 2% of their mean size. Between gases, such shifts were within about 5% of those of PySCF with all electrons, though each metal had only two or three gases. No larger cell was tried, and no second code has repeated a film.", "lab_check": "Against hydroxyls' measured O 1s shifts in eight crystalline hydroxides and oxyhydroxides, r²SCAN's were 14% (0.16 eV) off on average, mostly too small, which passes our bar of 25%. LAK's and HSE06's were 12% off. In amorphous InGaZnO₄, ZnGa₂O₄ and ZnAl₂O₄, seven separations of O 1s from a metal's line, less the same in that metal's own oxide, were 92% (0.23 eV) off in r²SCAN, which misses that bar, though the sources themselves scatter by 0.1 to 0.3 eV. The shifts of metal–metal bonds in GaSe and InSe had the right sign and were 33% too small, but are too few for a test. No shift at a vacancy or a hydride was checked.", "series": "XPS shifts: added H atoms in amorphous In–Ga oxide (In:Ga = 1:1)", "cell": {"name": "cell 8, site 135", "atoms_with_no_defect": "In36 Ga36 O108", "side_Å": 13.16, "film's_density_g/cm³": 6.02}, "charge": "−1", "hydrogen_is": "a hydroxyl", "atoms_within_4_Å_of_the_defect_or_described_below,_by_their_numbers_in_this_cell,_xyz_in_Å": "H 180: 0.00 0.00 0.00; O 167: -0.25 -0.30 -0.89; O 135: -0.02 -1.89 1.22; O 99: 0.16 1.98 1.34; Ga 64: -1.05 1.27 -2.00; In 11: -1.73 -1.96 0.04; In 32: 1.95 0.00 -1.78; O 115: 2.52 0.86 0.11; O 128: 0.84 1.87 -1.94; O 144: -2.81 -0.49 1.12; Ga 63: 1.56 -2.63 0.63; O 124: 2.50 -1.77 -0.75; In 26: 1.60 2.72 -0.01; O 106: -1.65 2.58 -0.89; Ga 49: -1.54 2.65 0.89; O 118: -0.66 0.07 3.37; Ga 59: 0.53 1.45 3.08; Ga 50: -0.07 -1.67 3.06; O 168: -0.79 -3.36 -1.35; O 170: 0.98 -0.78 -3.49; In 15: 3.43 -0.39 1.43; O 146: 2.46 -2.10 2.10; O 100: -3.18 -1.64 -1.48; Ga 62: -3.03 -0.01 -2.43; In 8: -0.32 -2.38 -3.18", "about_this_form": ["In r²SCAN this form's highest filled level lies over the conduction edge or within 0.3 eV of it, so in a larger cell the band may take its electrons.", "Its H is bonded as at charge +1, and metals nearby trap the two further electrons. Except in Ga-rich films with no In, such forms nearly always lie over their site's form at +1 in HSE06, even with the Fermi level at the conduction edge.", "The film doesn't go back once this defect is undone, so its changes include a lasting rearrangement."], "atoms": [{"line": "O 1s of atom 167", "is": "a hydroxyl's O", "neighbours_(and_how_many_O_each_metal_has)": "Ga at 2.09 Å (4 O), In at 2.40 Å (6 O), In at 2.40 Å (6 O); H at 0.973 Å", "from_the_defect_Å": 0.97, "in_the_perfect_film": "Ga at 1.83 Å (4 O), Ga at 1.89 Å (4 O), In at 2.31 Å (6 O)", "moved_from_there_Å": 1.64, "initial-state_shift_in_r²SCAN_eV": 0.27, "of_which_the_change_from_the_perfect_film_eV": -0.17, "shift_with_the_hole_eV": {"r²SCAN": 0.7, "LAK": 0.8, "HSE06": 0.64}}, {"line": "Ga 2p of atom 62", "is": "a metal with a share of the trapped electrons", "neighbours": "O at 1.87, 1.89 and 1.89 Å; nearest metal Ga at 2.40 Å", "from_the_defect_Å": 3.89, "in_the_perfect_film": "O at 1.83, 1.83, 1.84 and 1.89 Å; nearest metal Ga at 2.93 Å", "moved_from_there_Å": 0.42, "s_electrons_gained_in_r²SCAN": 0.11, "initial-state_shift_in_r²SCAN_eV": -0.48, "of_which_the_change_from_the_perfect_film_eV": -0.4, "shift_with_the_hole_eV": {"r²SCAN": -0.97, "LAK": -1.04, "HSE06": -1.05}}, {"line": "Ga 2p of atom 64", "is": "a metal with a share of the trapped electrons", "neighbours": "O at 1.82, 1.99, 2.01 and 2.09 Å; nearest metal Ga at 2.40 Å", "from_the_defect_Å": 2.59, "in_the_perfect_film": "O at 1.77, 1.83, 1.88 and 1.88 Å; nearest metal Ga at 2.93 Å", "moved_from_there_Å": 0.18, "s_electrons_gained_in_r²SCAN": 0.05, "initial-state_shift_in_r²SCAN_eV": -0.37, "of_which_the_change_from_the_perfect_film_eV": -0.3, "shift_with_the_hole_eV": {"r²SCAN": -0.84, "LAK": -0.89, "HSE06": -0.92}}], "other_atoms_within_4_Å": {"columns": "the atom (and its neighbours), its distance from the defect in Å, its initial-state shift in r²SCAN, and the change in that from the perfect film, in eV", "rows": ["O 135 (InGa2) 2.25 0.00 0.13", "O 99 (InGa2) 2.40 0.31 0.01", "In 11 (6 O, was 5 O) 2.61 -0.42 -0.01", "In 32 (6 O, was 5 O) 2.64 -0.38 -0.37", "O 115 (In3) 2.67 -0.56 -0.26", "O 128 (In2Ga2) 2.82 0.24 -0.60", "O 144 (In2Ga) 3.07 -0.36 0.11", "Ga 63 (4 O) 3.12 -0.13 -0.05", "O 124 (In2Ga) 3.15 -0.09 -0.16", "In 26 (5 O) 3.15 0.09 -0.08", "O 106 (Ga2) 3.19 -0.97 -0.28", "Ga 49 (4 O) 3.19 -0.47 -0.04", "O 118 (InGa2) 3.43 0.33 0.17", "Ga 59 (4 O) 3.45 0.32 0.08", "Ga 50 (4 O, was 5 O) 3.49 0.10 0.07", "O 168 (In2Ga) 3.70 -0.12 0.09", "O 170 (In2Ga) 3.71 -0.11 0.12", "In 15 (6 O, was 5 O) 3.73 0.32 -0.08", "O 146 (In2Ga, was InGa2) 3.86 -0.84 -0.42", "O 100 (In2Ga) 3.88 -0.36 -0.08", "In 8 (5 O, was 6 O) 3.99 0.27 0.14"]}, "initial-state_shifts_in_r²SCAN_of_the_cell's_107_O_other_than_a_hydroxyl's": {"mean_change_from_the_perfect_film_of_the_12_within_4_Å_eV": -0.1, "greatest_eV": {"here": 0.93, "at_the_same_sites_in_the_perfect_film": 0.91}, "number_over_+0.8_eV": {"here": 3, "at_the_same_sites_in_the_perfect_film": 3}}, "rough_addition_to_the_shifts_beside_the_defect_if_it_were_alone,_with_no_background_or_free_carriers,_as_a_point_charge_in_the_film's_calculated_static_permittivity_eV": -0.2, "mean_seconds_for_one_hole_on_16_vCPUs,_with_the_last_two_starting_from_r²SCAN's_orbitals": {"the start in PBEsol": 245, "r²SCAN": 367, "LAK": 514, "HSE06": 2385}, "run_times": ["r²SCAN ground state, with core levels and field gradients, in VASP, 2 runs (180 to 181 atoms): 656 to 702 s each on 16 vCPUs (AMD EPYC, Intel Xeon).", "single points with a core hole in r²SCAN, then LAK, then HSE06, in VASP, 3 runs (181 atoms): 2,934 to 4,170 s each on 16 vCPUs (AMD EPYC).", "LAK ground state, with core levels and field gradients, in VASP (181 atoms): 1,246 s on 16 vCPUs (Intel Xeon).", "HSE06 ground state, with core levels and field gradients, in VASP (181 atoms): 2,382 s on 16 vCPUs (AMD EPYC)."]}